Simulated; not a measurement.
{"pair": "F–La", "atomic_numbers": [9, 57], "series": ["Short-range repulsion between F and another atom", "Short-range repulsion between La and another atom"], "about": "The energy of two neutral atoms as they're pushed together, over that of the separate atoms in the same method. It sets how an ion scatters and slows in plasma etching, sputtering and implantation. Each value is that of the lowest electronic state found with the nuclei at rest. A real collision can be too fast to stay in that state, and can eject electrons, and in a solid the neighbours change the last few eV.", "method": "All-electron calculations in PySCF, spin-unrestricted, with scalar relativity (spin-free X2C), Gaussian nuclei, density fitting and no spin–orbit coupling. The basis is Dyall's uncontracted all-electron triple-zeta one, to which we added even-tempered diffuse functions, and d and f functions in its gaps. It has no counterpoise correction. Of the functionals, r²SCAN is the main one, and only ωB97M-V has a term for dispersion.", "search": "At each distance r²SCAN searched the spins and the numbers of filled σ, π, δ and φ orbitals, in the like double-zeta basis, with real orbitals and the symmetry C2v. It moved one electron at a time, tried the neighbouring distances' configurations and orbitals, and tried opposite spins on the two atoms. The other methods ranked up to twelve of its configurations within 2 eV of its lowest, in that basis. Its own lowest few and each of theirs were then run in the triple-zeta basis, where each method gives its lowest. They all start from r²SCAN's orbitals, so they can miss a state that it puts higher or lacks, as where Hartree–Fock would part the two spins further, or slide into another of the same symmetry. No solution's stability was tested, so one may be a saddle point, and too high. For each free atom, up to eight within 2 eV were run in every method. A d-block atom was also run from every high-spin filling of its s and d orbitals, and of their hybrids. Under about 100 eV, Hartree–Fock then made a like search of its own for the pair, and gives the lower of its two results. MP2 and CCSD(T) weren't run on that search's states.", "correlated_methods": "CCSD(T) is unrestricted MP2 in the triple-zeta basis, plus the difference between CCSD(T) and MP2 in the double-zeta one, without its highest empty orbitals. For the pair it's the lowest over the configurations that are lowest in r²SCAN, ωB97M-V or MP2. A run with an amplitude over 0.6 has broken down, and isn't counted, for the pair or for an atom. CCSD(T) also needs the same Hartree–Fock determinant in both bases. So under 100 eV it isn't given where a jump in the difference between their MP2 correlation energies suggests otherwise, as at about 0.2% of points. MP2 and CCSD(T) correlate the outer 36 of the 66 electrons, and are given only at distances where a gap still lies between those and the rest. In MP2 tests of four heavy pairs that freeze shallow shells, that raised the repulsion by up to 4% at 20 to 110 eV, and by up to 16% at a few eV.", "formulas": "ZBL, Kr–C and Molière aren't calculations of this pair. They're the general screened Coulomb formulas that simulators of sputtering and implantation use, with the last two on Firsov's screening length, as in SDTrimSP's manual (Mutzke et al., report IPP 2019-02).", "numerical_checks": "A sample of 89 pairs was searched again, about twice as widely. Atoms with open d shells are the hardest to search, and there is one such atom in 39 of those pairs, and two in 14. Of the sample's 1845 distances, the second search was over 0.05 eV lower at 5 (at worst by 0.08 eV, for Mg–La at 2.2 Å, or 4% of its energy of 2.11 eV), and the first at 4 (at worst by 0.12 eV, for Br–Zr at 2 Å, or 7.1% of its energy of -1.67 eV). At 24 test geometries of 12 pairs, a much finer grid, exact integrals on the same density, and dropping fewer nearly dependent functions each moved r²SCAN's repulsion by at most 0.004 eV, and at most 0.7%.", "lab_check": "This sort of pair hasn't been checked against measurements, which we have only for pairs of noble gases. Pairs of noble gases missed our check against 26 curves of 14 pairs, which were fitted to the scattering of fast beams between 1954 and 1974, and mostly come from one review (Leonas, Sov. Phys. Usp. 15, 266 (1973)). At the middles of those curves, from 0.4 to 78 eV, r²SCAN's closest approach is off by a mean 5.4% (the mark was 5%, the signed mean is +3.7% and the worst 13%), CCSD(T)'s by 5.4% and the ZBL formula's by 9.7%. In its changes between pairs, of a mean 0.61 Å, r²SCAN is off by 21% (the mark was a third), with the right sign in 219 of the 222 over 0.1 Å.", "doubts": ["CCSD(T) puts the free La atom's configuration that is lowest in r²SCAN 0.5 eV over another. So the two methods' curves end in unlike atoms, and r²SCAN's last few eV are less sure, as are the formulas' errors against them.", "Some of these results are doubtful; see the notes after them."], "free_atoms_in_r²SCAN": {"F": {"spin": 1, "highest_filled_level_eV": -10.77}, "La": {"spin": 3, "highest_filled_level_eV": -2.94, "spin_in_other_methods": {"LDA": 1, "PBE0": 1, "ωB97M-V": 1, "MP2": 1, "CCSD(T)": 1}}}, "energies_eV": [{"distance_Å": 0.2, "r²SCAN": 9012.3, "LDA": 8995.8, "PBE0": 9010.0, "ωB97M-V": 9013.0, "Hartree–Fock": 9027.4, "MP2": 9018.5, "CCSD(T)": 9019.9, "ZBL": 9268.2, "Kr–C": 8959.7, "Molière": 8710.2}, {"distance_Å": 0.25, "r²SCAN": 5535.0, "LDA": 5520.7, "PBE0": 5533.6, "ωB97M-V": 5536.0, "Hartree–Fock": 5549.8, "MP2": 5539.9, "CCSD(T)": 5541.8, "ZBL": 5727.3, "Kr–C": 5567.0, "Molière": 5535.0}, {"distance_Å": 0.3, "r²SCAN": 3660.4, "LDA": 3647.3, "PBE0": 3659.6, "ωB97M-V": 3662.0, "Hartree–Fock": 3675.9, "MP2": 3665.4, "CCSD(T)": 3667.4, "ZBL": 3745.1, "Kr–C": 3660.6, "Molière": 3756.7}, {"distance_Å": 0.35, "r²SCAN": 2541.2, "LDA": 2529.1, "PBE0": 2540.9, "ωB97M-V": 2543.3, "Hartree–Fock": 2555.5, "MP2": 2546.8, "CCSD(T)": 2548.8, "ZBL": 2553.9, "Kr–C": 2505.7, "Molière": 2669.1}, {"distance_Å": 0.4, "r²SCAN": 1798.4, "LDA": 1788.1, "PBE0": 1798.0, "ωB97M-V": 1800.3, "Hartree–Fock": 1811.9, "MP2": 1804.0, "CCSD(T)": 1805.0, "ZBL": 1799.6, "Kr–C": 1768.3, "Molière": 1958.9}, {"distance_Å": 0.45, "r²SCAN": 1292.7, "LDA": 1283.7, "PBE0": 1292.4, "ωB97M-V": 1294.5, "Hartree–Fock": 1304.2, "MP2": 1297.6, "CCSD(T)": 1298.5, "ZBL": 1302.1, "Kr–C": 1278.8, "Molière": 1472.0}, {"distance_Å": 0.5, "r²SCAN": 948.7, "LDA": 941.1, "PBE0": 948.7, "ωB97M-V": 950.5, "Hartree–Fock": 960.1, "MP2": 953.5, "CCSD(T)": 954.4, "ZBL": 962.8, "Kr–C": 943.6, "Molière": 1125.6}, {"distance_Å": 0.6, "r²SCAN": 547.0, "LDA": 539.9, "PBE0": 547.0, "ωB97M-V": 548.2, "Hartree–Fock": 558.2, "MP2": 551.1, "CCSD(T)": 551.8, "ZBL": 554.1, "Kr–C": 539.6, "Molière": 683.0}, {"distance_Å": 0.7, "r²SCAN": 333.8, "LDA": 328.5, "PBE0": 333.9, "ωB97M-V": 334.8, "Hartree–Fock": 343.1, "MP2": 336.7, "CCSD(T)": 337.5, "ZBL": 335.9, "Kr–C": 324.7, "Molière": 428.7}, {"distance_Å": 0.8, "r²SCAN": 199.0, "LDA": 194.4, "PBE0": 198.9, "ωB97M-V": 199.4, "Hartree–Fock": 206.5, "MP2": 200.6, "CCSD(T)": 201.4, "ZBL": 211.7, "Kr–C": 203.2, "Molière": 275.2}, {"distance_Å": 0.9, "r²SCAN": 115.7, "LDA": 112.2, "PBE0": 115.8, "ωB97M-V": 116.1, "Hartree–Fock": 121.7, "MP2": 116.9, "CCSD(T)": 117.6, "ZBL": 137.4, "Kr–C": 130.9, "Molière": 179.7}, {"distance_Å": 1.0, "r²SCAN": 66.4, "LDA": 63.55, "PBE0": 66.53, "ωB97M-V": 66.72, "Hartree–Fock": 71.16, "MP2": 67.4, "CCSD(T)": 67.88, "ZBL": 91.37, "Kr–C": 86.32, "Molière": 118.8}, {"distance_Å": 1.1, "r²SCAN": 37.48, "LDA": 35.07, "PBE0": 37.62, "ωB97M-V": 37.7, "Hartree–Fock": 41.41, "MP2": 38.25, "CCSD(T)": 38.64, "ZBL": 62.01, "Kr–C": 57.92, "Molière": 79.38}, {"distance_Å": 1.2, "r²SCAN": 20.38, "LDA": 18.24, "PBE0": 20.48, "ωB97M-V": 20.47, "Hartree–Fock": 23.78, "MP2": 20.92, "CCSD(T)": 21.26, "ZBL": 42.84, "Kr–C": 39.4, "Molière": 53.47}, {"distance_Å": 1.3, "r²SCAN": 10.01, "LDA": 8.05, "PBE0": 10.07, "ωB97M-V": 10.0, "Hartree–Fock": 13.1, "MP2": 10.33, "CCSD(T)": 10.67, "ZBL": 30.07, "Kr–C": 27.1, "Molière": 36.27}, {"distance_Å": 1.4, "r²SCAN": 3.513, "LDA": 1.678, "PBE0": 3.547, "ωB97M-V": 3.439, "Hartree–Fock": 6.367, "MP2": 3.632, "CCSD(T)": 3.978, "ZBL": 21.42, "Kr–C": 18.8, "Molière": 24.75}, {"distance_Å": 1.5, "r²SCAN": -0.673, "LDA": -2.406, "PBE0": -0.651, "ωB97M-V": -0.785, "Hartree–Fock": 2.007, "MP2": -0.714, "CCSD(T)": -0.36, "ZBL": 15.46, "Kr–C": 13.13, "Molière": 16.98}, {"distance_Å": 1.6, "r²SCAN": -3.388, "LDA": -5.018, "PBE0": -3.36, "ωB97M-V": -3.513, "Hartree–Fock": -0.849, "MP2": -3.534, "CCSD(T)": -3.183, "ZBL": 11.3, "Kr–C": 9.225, "Molière": 11.7}], "closest_approach": {"about": "The turning point of a head-on collision with that energy in the centre-of-mass frame, by interpolating each method's energies.", "values": [{"energy_eV": 1, "distance_Å": {"r²SCAN": 1.455, "LDA": 1.414, "PBE0": 1.455, "ωB97M-V": 1.452, "Hartree–Fock": 1.527, "MP2": 1.455, "CCSD(T)": 1.464, "ZBL": 2.507, "Kr–C": 2.256, "Molière": 2.283}, "formulas'_errors_in_%_of_r²SCAN's_distance": {"ZBL": 72.3, "Kr–C": 55.1, "Molière": 56.9}, "of_the_methods_but_Hartree–Fock": {"spread_in_%_of_r²SCAN's_distance": 3.4, "against_ZBL": "all stop the atoms closer together"}}, {"energy_eV": 3, "distance_Å": {"r²SCAN": 1.41, "LDA": 1.375, "PBE0": 1.411, "ωB97M-V": 1.409, "Hartree–Fock": 1.474, "MP2": 1.412, "CCSD(T)": 1.419, "ZBL": 2.067, "Kr–C": 1.927, "Molière": 1.974}, "formulas'_errors_in_%_of_r²SCAN's_distance": {"ZBL": 46.6, "Kr–C": 36.6, "Molière": 40.0}, "of_the_methods_but_Hartree–Fock": {"spread_in_%_of_r²SCAN's_distance": 3.1, "against_ZBL": "all stop the atoms closer together"}}, {"energy_eV": 10, "distance_Å": {"r²SCAN": 1.3, "LDA": 1.277, "PBE0": 1.301, "ωB97M-V": 1.3, "Hartree–Fock": 1.341, "MP2": 1.304, "CCSD(T)": 1.308, "ZBL": 1.64, "Kr–C": 1.577, "Molière": 1.642}, "formulas'_errors_in_%_of_r²SCAN's_distance": {"ZBL": 26.2, "Kr–C": 21.3, "Molière": 26.3}, "of_the_methods_but_Hartree–Fock": {"spread_in_%_of_r²SCAN's_distance": 2.4, "against_ZBL": "all stop the atoms closer together"}}, {"energy_eV": 30, "distance_Å": {"r²SCAN": 1.138, "LDA": 1.125, "PBE0": 1.138, "ωB97M-V": 1.139, "Hartree–Fock": 1.159, "MP2": 1.141, "CCSD(T)": 1.143, "ZBL": 1.301, "Kr–C": 1.273, "Molière": 1.35}, "formulas'_errors_in_%_of_r²SCAN's_distance": {"ZBL": 14.3, "Kr–C": 11.9, "Molière": 18.6}, "of_the_methods_but_Hartree–Fock": {"spread_in_%_of_r²SCAN's_distance": 1.6, "against_ZBL": "all stop the atoms closer together"}}, {"energy_eV": 100, "distance_Å": {"r²SCAN": 0.927, "LDA": 0.921, "PBE0": 0.927, "ωB97M-V": 0.927, "Hartree–Fock": 0.937, "MP2": 0.929, "CCSD(T)": 0.93, "ZBL": 0.977, "Kr–C": 0.964, "Molière": 1.042}, "formulas'_errors_in_%_of_r²SCAN's_distance": {"ZBL": 5.5, "Kr–C": 4.1, "Molière": 12.5}, "of_the_methods_but_Hartree–Fock": {"spread_in_%_of_r²SCAN's_distance": 1.0, "against_ZBL": "all stop the atoms closer together"}}, {"energy_eV": 300, "distance_Å": {"r²SCAN": 0.721, "LDA": 0.718, "PBE0": 0.721, "ωB97M-V": 0.722, "Hartree–Fock": 0.727, "MP2": 0.723, "CCSD(T)": 0.723, "ZBL": 0.724, "Kr–C": 0.716, "Molière": 0.78}, "formulas'_errors_in_%_of_r²SCAN's_distance": {"ZBL": 0.4, "Kr–C": -0.7, "Molière": 8.2}, "of_the_methods_but_Hartree–Fock": {"spread_in_%_of_r²SCAN's_distance": 0.8, "against_ZBL": "all stop the atoms closer together"}}, {"energy_eV": 1000, "distance_Å": {"r²SCAN": 0.4912, "LDA": 0.4899, "PBE0": 0.4912, "ωB97M-V": 0.4915, "Hartree–Fock": 0.4931, "MP2": 0.492, "CCSD(T)": 0.4922, "ZBL": 0.4935, "Kr–C": 0.4902, "Molière": 0.523}, "formulas'_errors_in_%_of_r²SCAN's_distance": {"ZBL": 0.5, "Kr–C": -0.2, "Molière": 6.5}, "of_the_methods_but_Hartree–Fock": {"spread_in_%_of_r²SCAN's_distance": 0.5, "against_ZBL": "all stop the atoms closer together"}}, {"energy_eV": 3000, "distance_Å": {"r²SCAN": 0.3267, "LDA": 0.3262, "PBE0": 0.3267, "ωB97M-V": 0.3268, "Hartree–Fock": 0.3274, "MP2": 0.327, "CCSD(T)": 0.3271, "ZBL": 0.3284, "Kr–C": 0.3257, "Molière": 0.3323}, "formulas'_errors_in_%_of_r²SCAN's_distance": {"ZBL": 0.5, "Kr–C": -0.3, "Molière": 1.7}, "of_the_methods_but_Hartree–Fock": {"spread_in_%_of_r²SCAN's_distance": 0.3, "against_ZBL": "all stop the atoms closer together"}}]}, "momentum_transfer_cross_section": {"about": "The classical scattering integral of 1 − cos θ over the impact area, at that energy in the centre-of-mass frame, by our own quadrature. A calculated curve counts only where it's positive, so the pair's attraction is left out. The nuclear stopping is the energy that the moving atom loses to one at rest, integrated over the impact area, and so is that area times half its loss in a head-on collision. It's for the elements' mean masses, and leaves out electronic stopping.", "values": [{"energy_eV": 100, "area_Å²": {"r²SCAN": 3.11, "LDA": 3.06, "PBE0": 3.11, "ωB97M-V": 3.11, "Hartree–Fock": 3.18, "MP2": 3.13, "CCSD(T)": 3.13, "ZBL": 3.59, "Kr–C": 3.49, "Molière": 4.02}, "formulas'_errors_in_%_of_r²SCAN's_area": {"ZBL": 15.4, "Kr–C": 12.2, "Molière": 29.5}, "nuclear_stopping": {"F on La": {"energy_in_the_laboratory_eV": 114, "eV_Å²": {"r²SCAN": 74.8, "ZBL": 86.3}}, "La on F": {"energy_in_the_laboratory_eV": 831, "eV_Å²": {"r²SCAN": 547.0, "ZBL": 631.0}}}}, {"energy_eV": 300, "area_Å²": {"r²SCAN": 1.98, "LDA": 1.96, "PBE0": 1.98, "ωB97M-V": 1.98, "Hartree–Fock": 2.01, "MP2": 1.98, "CCSD(T)": 1.99, "ZBL": 2.04, "Kr–C": 1.99, "Molière": 2.36}, "formulas'_errors_in_%_of_r²SCAN's_area": {"ZBL": 3.0, "Kr–C": 0.9, "Molière": 19.5}, "nuclear_stopping": {"F on La": {"energy_in_the_laboratory_eV": 341, "eV_Å²": {"r²SCAN": 143.0, "ZBL": 147.0}}, "La on F": {"energy_in_the_laboratory_eV": 2493, "eV_Å²": {"r²SCAN": 1040.0, "ZBL": 1070.0}}}}, {"energy_eV": 1000, "area_Å²": {"r²SCAN": 0.994, "LDA": 0.987, "PBE0": 0.994, "ωB97M-V": 0.996, "Hartree–Fock": 1.01, "MP2": 0.999, "CCSD(T)": 0.999, "ZBL": 0.992, "Kr–C": 0.977, "Molière": 1.14}, "formulas'_errors_in_%_of_r²SCAN's_area": {"ZBL": -0.2, "Kr–C": -1.8, "Molière": 14.8}, "nuclear_stopping": {"F on La": {"energy_in_the_laboratory_eV": 1137, "eV_Å²": {"r²SCAN": 239.0, "ZBL": 239.0}}, "La on F": {"energy_in_the_laboratory_eV": 8311, "eV_Å²": {"r²SCAN": 1750.0, "ZBL": 1750.0}}}}, {"energy_eV": 3000, "area_Å²": {"r²SCAN": 0.464, "LDA": 0.462, "PBE0": 0.464, "ωB97M-V": 0.465, "Hartree–Fock": 0.467, "MP2": 0.465, "CCSD(T)": 0.466, "ZBL": 0.464, "Kr–C": 0.457, "Molière": 0.5}, "formulas'_errors_in_%_of_r²SCAN's_area": {"ZBL": -0.2, "Kr–C": -1.5, "Molière": 7.6}, "nuclear_stopping": {"F on La": {"energy_in_the_laboratory_eV": 3410, "eV_Å²": {"r²SCAN": 335.0, "ZBL": 335.0}}, "La on F": {"energy_in_the_laboratory_eV": 24934, "eV_Å²": {"r²SCAN": 2450.0, "ZBL": 2450.0}}}}]}, "electronic_states": {"about": "In r²SCAN. The screening is the energy as a share of the bare nuclei's repulsion. The spin is the excess of electrons with one spin over those with the other, or 2S. Where S² is well over S(S + 1), the determinant mixes several spin states, and its spin needn't be the true ground state's. Other methods' spins are given where their lowest configuration's differs. A dipole is positive if the second atom's end is. The next configuration's energy is over the lowest's, and is given only where one that was run lies within 1 eV. It has to differ in its numbers of σ, π, δ or φ electrons, or of doubly filled orbitals.", "values": [{"distance_Å": 0.2, "screening": 0.244, "electrons": "26 σ, 28 π, 12 δ", "spin": 0, "S²": 0.0, "highest_filled_level_eV": -3.17, "dipole_D": 5.55, "starts_tried": 11}, {"distance_Å": 0.25, "screening": 0.187, "electrons": "26 σ, 28 π, 12 δ", "spin": 0, "S²": 0.0, "highest_filled_level_eV": -3.49, "dipole_D": 4.6, "starts_tried": 10}, {"distance_Å": 0.3, "screening": 0.149, "electrons": "26 σ, 28 π, 12 δ", "spin": 0, "S²": 0.0, "highest_filled_level_eV": -2.9, "dipole_D": 2.55, "starts_tried": 14}, {"distance_Å": 0.35, "screening": 0.12, "electrons": "26 σ, 28 π, 12 δ", "spin": 0, "S²": 0.0, "highest_filled_level_eV": -0.48, "dipole_D": 1.27, "spin_in_other_methods": {"Hartree–Fock": 2}, "next_configuration_eV": 0.53, "starts_tried": 19}, {"distance_Å": 0.4, "screening": 0.0974, "electrons": "27 σ, 28 π, 11 δ", "spin": 2, "S²": 2.0, "highest_filled_level_eV": -2.4, "dipole_D": -0.79, "spin_in_other_methods": {"Hartree–Fock": 4}, "next_configuration_eV": 0.06, "starts_tried": 26}, {"distance_Å": 0.45, "screening": 0.0787, "electrons": "27 σ, 29 π, 10 δ", "spin": 4, "S²": 6.01, "highest_filled_level_eV": -3.22, "dipole_D": -0.23, "spin_in_other_methods": {"LDA": 2}, "next_configuration_eV": 0.04, "starts_tried": 22}, {"distance_Å": 0.5, "screening": 0.0642, "electrons": "27 σ, 29 π, 10 δ", "spin": 4, "S²": 6.01, "highest_filled_level_eV": -3.0, "dipole_D": 0.23, "next_configuration_eV": 0.71, "starts_tried": 21}, {"distance_Å": 0.6, "screening": 0.0444, "electrons": "28 σ, 28 π, 10 δ", "spin": 2, "S²": 2.06, "highest_filled_level_eV": -3.34, "dipole_D": 3.86, "spin_in_other_methods": {"Hartree–Fock": 4}, "next_configuration_eV": 0.16, "starts_tried": 24}, {"distance_Å": 0.7, "screening": 0.0316, "electrons": "29 σ, 28 π, 9 δ", "spin": 2, "S²": 2.22, "highest_filled_level_eV": -3.41, "dipole_D": 4.57, "spin_in_other_methods": {"ωB97M-V": 0, "MP2": 0, "CCSD(T)": 0}, "next_configuration_eV": 0.27, "starts_tried": 21}, {"distance_Å": 0.8, "screening": 0.0215, "electrons": "30 σ, 28 π, 8 δ", "spin": 0, "S²": 0.62, "highest_filled_level_eV": -2.99, "dipole_D": 2.82, "next_configuration_eV": 0.17, "starts_tried": 18}, {"distance_Å": 0.9, "screening": 0.0141, "electrons": "30 σ, 28 π, 8 δ", "spin": 0, "S²": 0.77, "highest_filled_level_eV": -2.93, "dipole_D": 1.25, "next_configuration_eV": 0.05, "starts_tried": 19}, {"distance_Å": 1.0, "screening": 0.00899, "electrons": "29 σ, 28 π, 9 δ", "spin": 2, "S²": 2.0, "highest_filled_level_eV": -2.36, "dipole_D": -0.66, "spin_in_other_methods": {"LDA": 0, "PBE0": 0, "ωB97M-V": 0, "MP2": 0, "CCSD(T)": 0}, "next_configuration_eV": 0.0, "starts_tried": 19}, {"distance_Å": 1.1, "screening": 0.00558, "electrons": "29 σ, 28 π, 9 δ", "spin": 2, "S²": 2.0, "highest_filled_level_eV": -2.35, "dipole_D": -1.76, "spin_in_other_methods": {"LDA": 0, "PBE0": 0, "ωB97M-V": 0, "MP2": 0, "CCSD(T)": 0}, "next_configuration_eV": 0.01, "starts_tried": 20}, {"distance_Å": 1.2, "screening": 0.00331, "electrons": "30 σ, 28 π, 8 δ", "spin": 0, "S²": 0.82, "highest_filled_level_eV": -2.88, "dipole_D": -1.95, "spin_in_other_methods": {"Hartree–Fock": 2}, "next_configuration_eV": 0.01, "starts_tried": 18}, {"distance_Å": 1.3, "screening": 0.00176, "electrons": "30 σ, 28 π, 8 δ", "spin": 0, "S²": 0.8, "highest_filled_level_eV": -2.94, "dipole_D": -2.16, "spin_in_other_methods": {"Hartree–Fock": 2}, "next_configuration_eV": 0.04, "starts_tried": 19}, {"distance_Å": 1.4, "screening": 0.000666, "electrons": "30 σ, 28 π, 8 δ", "spin": 0, "S²": 0.77, "highest_filled_level_eV": -3.01, "dipole_D": -1.95, "next_configuration_eV": 0.08, "starts_tried": 20}, {"distance_Å": 1.5, "screening": -0.000137, "electrons": "30 σ, 28 π, 8 δ", "spin": 0, "S²": 0.76, "highest_filled_level_eV": -3.1, "dipole_D": -1.48, "next_configuration_eV": 0.1, "starts_tried": 19}, {"distance_Å": 1.6, "screening": -0.000734, "electrons": "30 σ, 28 π, 8 δ", "spin": 0, "S²": 0.77, "highest_filled_level_eV": -3.18, "dipole_D": -0.85, "next_configuration_eV": 0.1, "starts_tried": 18}]}, "convergence_with_the_basis": [{"distance_Å": 0.35, "r²SCAN_eV": {"double_zeta": 2578.5, "triple_zeta": 2541.2, "quadruple_zeta": 2533.4}, "triple_over_quadruple_in_%": 0.3}, {"distance_Å": 0.7, "r²SCAN_eV": {"double_zeta": 341.8, "triple_zeta": 333.8, "quadruple_zeta": 332.9}, "triple_over_quadruple_in_%": 0.3}, {"distance_Å": 1.1, "r²SCAN_eV": {"double_zeta": 38.59, "triple_zeta": 37.48, "quadruple_zeta": 37.28}, "triple_over_quadruple_in_%": 0.5}, {"distance_Å": 1.4, "r²SCAN_eV": {"double_zeta": 3.8, "triple_zeta": 3.513, "quadruple_zeta": 3.411}, "triple_over_quadruple_in_%": 3.0}], "against_VASP": {"about": "How close VASP's PAW files can come. These are other runs than those above: r²SCAN without spin and with Fermi smearing of 0.3 eV, for the pair and its atoms, so that both codes treat spin and occupations alike. The values are free energies. VASP had its PBE-made files, a cubic box of 11 Å and the stated cutoff. Its error is against PySCF with all electrons, and includes those of its frozen cores, its overlapping spheres, its cutoff and its box, and that of PySCF's basis. The box's reached 3.5% in tests with Cs, at 3 eV. VASP's error is given as a percentage only where the all-electron repulsion is over 3 eV. A null is a run that didn't converge or finish, as VASP's may not where its spheres overlap far.", "values": [{"distance_Å": 0.8, "all_electrons_eV": 198.3, "VASP_eV": {"F and La_s at 400 eV": 299.2, "F and La at 400 eV": 186.0, "F_h_GW and La_GW at 900 eV": 217.5}, "error_in_%": {"F and La_s at 400 eV": 50.9, "F and La at 400 eV": -6.2, "F_h_GW and La_GW at 900 eV": 9.7}}, {"distance_Å": 0.9, "all_electrons_eV": 115.1, "VASP_eV": {"F and La_s at 400 eV": 216.4, "F and La at 400 eV": 120.5, "F_h_GW and La_GW at 900 eV": 126.8}, "error_in_%": {"F and La_s at 400 eV": 88.1, "F and La at 400 eV": 4.7, "F_h_GW and La_GW at 900 eV": 10.2}}, {"distance_Å": 1.0, "all_electrons_eV": 65.75, "VASP_eV": {"F and La_s at 400 eV": 154.2, "F and La at 400 eV": 75.96, "F_h_GW and La_GW at 900 eV": 71.0}, "error_in_%": {"F and La_s at 400 eV": 134.5, "F and La at 400 eV": 15.5, "F_h_GW and La_GW at 900 eV": 8.0}}, {"distance_Å": 1.1, "all_electrons_eV": 36.85, "VASP_eV": {"F and La_s at 400 eV": 106.6, "F and La at 400 eV": 45.09, "F_h_GW and La_GW at 900 eV": 38.97}, "error_in_%": {"F and La_s at 400 eV": 189.2, "F and La at 400 eV": 22.4, "F_h_GW and La_GW at 900 eV": 5.7}}, {"distance_Å": 1.2, "all_electrons_eV": 19.77, "VASP_eV": {"F and La_s at 400 eV": 70.22, "F and La at 400 eV": 24.74, "F_h_GW and La_GW at 900 eV": 20.69}, "error_in_%": {"F and La_s at 400 eV": 255.1, "F and La at 400 eV": 25.1, "F_h_GW and La_GW at 900 eV": 4.6}}, {"distance_Å": 1.3, "all_electrons_eV": 9.443, "VASP_eV": {"F and La_s at 400 eV": 42.88, "F and La at 400 eV": 11.91, "F_h_GW and La_GW at 900 eV": 9.742}, "error_in_%": {"F and La_s at 400 eV": 354.1, "F and La at 400 eV": 26.1, "F_h_GW and La_GW at 900 eV": 3.2}}, {"distance_Å": 1.4, "all_electrons_eV": 2.982, "VASP_eV": {"F and La_s at 400 eV": 22.85, "F and La at 400 eV": 4.006, "F_h_GW and La_GW at 900 eV": 2.964}}, {"distance_Å": 1.5, "all_electrons_eV": -1.18, "VASP_eV": {"F and La_s at 400 eV": 9.07, "F and La at 400 eV": -0.826, "F_h_GW and La_GW at 900 eV": -1.298}}, {"distance_Å": 1.6, "all_electrons_eV": -3.885, "VASP_eV": {"F and La_s at 400 eV": 0.58, "F and La at 400 eV": -3.793, "F_h_GW and La_GW at 900 eV": -3.998}}, {"distance_Å": 1.8, "all_electrons_eV": -6.634, "VASP_eV": {"F and La_s at 400 eV": -6.114, "F and La at 400 eV": -6.66, "F_h_GW and La_GW at 900 eV": -6.689}}, {"distance_Å": 2.0, "all_electrons_eV": -7.402, "VASP_eV": {"F and La_s at 400 eV": -7.291, "F and La at 400 eV": -7.425, "F_h_GW and La_GW at 900 eV": -7.419}}]}, "notes_on_the_results": {"doubts": ["At 0.35 Å the outermost electron's level is bound by under 1 eV, if at all, so the basis may hold it too tightly."]}, "run_times": ["a free atom's levels in PySCF, in r²SCAN and then Hartree–Fock, to choose its frozen core, 2 runs (1 atoms): 3 to 38 s each on 16 vCPUs (AMD EPYC).", "all-electron runs of a free atom in PySCF: a search of its configurations in r²SCAN, and then LDA, PBE0, ωB97M-V, Hartree–Fock, MP2 and CCSD(T), 2 runs (1 atoms): 6 to 610 s each on 16 vCPUs (AMD EPYC).", "all-electron runs of the pair at each distance in PySCF: a search of its configurations in r²SCAN, and then LDA, PBE0, ωB97M-V, Hartree–Fock, MP2 and CCSD(T) (2 atoms): 3,505 s on 32 vCPUs (AMD EPYC).", "a search of the pair's configurations, in all-electron Hartree–Fock in PySCF (2 atoms): 1,346 s on 16 vCPUs (Intel Xeon).", "all-electron runs of a free atom in PySCF, from each high-spin filling of its s and d orbitals: r²SCAN, LDA, PBE0, ωB97M-V, Hartree–Fock, MP2 and CCSD(T) (1 atoms): 790 s on 16 vCPUs (AMD EPYC).", "a wider search of the pair's configurations, in all-electron r²SCAN in PySCF (2 atoms): 760 s on 32 vCPUs (AMD EPYC).", "all-electron r²SCAN single points without spin in PySCF, of the pair and its atoms (2 atoms): 146 s on 16 vCPUs (AMD EPYC)."]}